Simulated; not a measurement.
{"formula": "Y3Ni2Sn4", "space_group": "C2/m", "property": "relaxed structure and formation energy", "method": {"name": "r²SCAN", "program": "dft", "known_error": "On alloys and other crystals with few anions or none in our tests, it missed measured formation enthalpies by 0.05 eV per atom and volumes by 1.5% on average. Its competing phases and elements may have used any of our builds. Put on one zero, their energies agreed within 0.13 meV per atom in nine of ten, but about one magnetic run in fifty ended in another state."}, "notes": ["A learned potential took the relaxation's first steps, and DFT finished it. No distortion of lower symmetry was looked for, except any that an order of spins or orbitals brings, so the crystal may be unstable against one.", "The values with spin–orbit coupling rest on a further run, with no atom moved. All the others leave it out.", "The hull is built from a list of measured and predicted phases of these elements, in the same method. Most of those were relaxed by a learned potential and then loosely by DFT, which in a few left the potential's cell as it was.", "In our tests the cohesive energies of 22 transition metals missed by 0.4 eV per atom on average, and a compound carries its elements' errors in proportion.", "The states at the Fermi level are averaged over about 0.1 eV.", "A label such as Y1 counts that element's sites, in the structure's order.", "The formation energy is relative to hcp Y (ferromagnetic in r²SCAN, unlike the real metal; the moments lower that metal by about 40 meV per Y atom), ferromagnetic fcc Ni and grey Sn.", "Our list of phases has no other structure of this formula, so none was compared.", "r²SCAN puts grey tin, the reference for Sn, about 0.1 eV per atom too far below white tin, the metal (against the real difference in Mehl et al., arXiv:2010.07168). So a metal's formation energy can be about 0.1 eV too high for each Sn atom, as our fit to measured intermetallics also finds, with a wide scatter. That changes its energy above the hull only where elemental Sn is a competing phase."], "structure": {"cell": {"a": 11.314, "b": 4.382, "c": 8.496, "beta": 105.03}, "sites": [["Y", "2a", 0, 0, 0], ["Y", "4i", 0.3715, 0, 0.3133], ["Ni", "4i", 0.2948, 0, 0.6072], ["Sn", "4i", 0.0877, 0, 0.3877], ["Sn", "4i", 0.2962, 0, 0.9128]], "relaxed_in": "r²SCAN", "before_relaxation": {"source": "a calculated one from the Alexandria database", "space_group": "C2/m", "cell": {"a": 11.297, "b": 4.432, "c": 8.54, "beta": 104.82}, "sites": [["Y", "2a", 0, 0, 0], ["Y", "4i", 0.3721, 0, 0.3116], ["Ni", "4i", 0.2961, 0, 0.6058], ["Sn", "4i", 0.0869, 0, 0.3863], ["Sn", "4i", 0.2967, 0, 0.9121]]}}, "values": {"formation_energy_eV_per_atom": -0.683, "energy_above_hull_meV_per_atom": 9, "cohesive_energy_eV_per_atom": 4.54, "band_gap_eV": 0.0, "states_at_fermi_level_per_eV_per_atom": 0.51, "unenhanced_sommerfeld_coefficient_mJ_per_K2_per_mol_of_atoms": 1.2, "density_g_per_cm3": 7.01, "volume_Å3_per_atom": 22.6, "magnetic_order": "none", "formation_energy_with_spin_orbit_eV_per_atom": -0.684, "band_gap_with_spin_orbit_eV": 0.0, "states_at_fermi_level_with_spin_orbit_per_eV_per_atom": 0.51, "dimensions_of_bonding": 3, "is_polar": false, "nearest_neighbours_Å": {"Ni–Sn": 2.56, "Y–Ni": 2.85, "Y–Sn": 3.13}, "neighbours": {"Y1": "8 Sn (4 at 3.13, 2 at 3.18 and 2 at 3.61 Å)", "Y2": "4 Ni (1 at 2.85, 2 at 3.08 and 1 at 3.66 Å) and 8 Sn at 3.19 to 3.43 Å", "Ni": "4 Sn (2 at 2.56 and 2 at 2.59 Å), 4 Y (1 at 2.85, 2 at 3.08 and 1 at 3.66 Å) and 2 Ni at 2.86 Å", "Sn1": "3 Ni (2 at 2.56 and 1 at 2.59 Å), 1 Sn at 3.09 Å and 6 Y at 3.18 to 3.43 Å", "Sn2": "1 Ni at 2.59 Å, 2 Sn at 2.98 Å and 6 Y at 3.13 to 3.61 Å"}, "shortest_distances_of_other_pairs_Å": {"Y–Y": 3.71}, "lowest_mixture_of_other_formulas": [{"formula": "YNiSn2", "space_group": "Pnma", "share_of_atoms": 0.444, "formation_energy_eV_per_atom": -0.6, "structure_is_from": "the Materials Project"}, {"formula": "YNiSn", "space_group": "Pnma", "share_of_atoms": 0.333, "formation_energy_eV_per_atom": -0.708, "structure_is_from": "the Materials Project"}, {"formula": "YSn", "space_group": "Cmcm", "share_of_atoms": 0.222, "formation_energy_eV_per_atom": -0.853, "structure_is_by_analogy": true}], "energy_above_that_mixture_meV_per_atom": 9}, "notes_on_the_results": {"notes": ["The relaxed crystal is itself among the listed phases, one from Alexandria.", "No lower state came from starting with parallel or opposed spins."]}, "run_times": {"relaxation_and_ground_state": ["The learned potential PET-OMat, first guess at the structure, which DFT may not use (9 atoms): 11 s on 4 vCPUs (AMD EPYC).", "r²SCAN single point, 4 runs (9 atoms): from 14 s to 17 s (both of those: 192 k-points, light settings) on 4 vCPUs (AMD EPYC), summing to 63 s.", "r²SCAN single point, 9 runs: from 9 s (9 atoms, 192 k-points, spin-polarised, light settings) to 26 s (18 atoms, 96 k-points, spin-polarised, light settings) on 16 vCPUs (AMD EPYC), summing to 2.3 min.", "r²SCAN relaxation (9 atoms, 200 k-points, 5 steps): 14 s on 16 vCPUs (AMD EPYC).", "r²SCAN single point with band energies (9 atoms, 240 k-points, bands at 347 k-points): 20 s on 16 vCPUs (AMD EPYC).", "r²SCAN single point with density of states (9 atoms, 108 k-points, 864-point k-mesh for the density of states): 14 s on 16 vCPUs (AMD EPYC).", "r²SCAN+SOC single point with density of states (9 atoms, 108 k-points, 864-point k-mesh for the density of states): 50 s on 16 vCPUs (Intel Xeon).", "Together these used 68 vCPU-minutes."]}}